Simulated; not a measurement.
{"formula": "NiPtCu", "space_group": "P4/nmm", "property": "orbital make-up of the electronic states", "method": {"name": "r²SCAN, with Löwdin's projections of the states", "program": "our DFT code", "known_error": "In our tests on 61 crystals, our DFT code and VASP agreed within 0.05 eV on a centre and 1 point on a share nine times in ten, but another choice of orbitals often changes a share by 10 to 60% of itself, and typically moves a centre by 0.1 eV, or by 0.3 for an early metal's d and 0.7 for a metal's p."}, "notes": ["Our DFT code projects the states on free atoms' orbitals, made orthogonal by Löwdin's method, and our own script averages over energy, so counts and shares are approximate.", "A shell's centre is the mean energy of the middle 80% of its filled states, over all its element's atoms, and its marks are the means around their 10% and 90% points. Its count includes its share of the bonds, so a formally empty shell has one too.", "Energies are from the Fermi level, and states are counted down to −12 eV. A shell may have gaps between its marks, so its centre is a mean and needn't be a level. Weight in a distant band can pull a mark far out, and the centre too.", "Densities of states are of both spins, and are converged to about 5%, except beside narrow peaks and in dips. Those at the Fermi level are averaged over about 0.1 eV, so beside a steep edge they take in its tail.", "The rest of the states lies in shells that aren't named, such as most elements' outer s, or in no orbital, as between the atoms. Most metals' empty p shells aren't projected on, so their neighbours' counts and shares take in part of that weight.", "These states are calculated without spin–orbit coupling, which would split Pt 5d.", "The remaining notes are on the crystal's structure and ground state.", "r²SCAN can give a metal moments that are too large, or that the real one lacks, and can choose the wrong order."], "caution": "The crystal's structure or ground state is in some doubt; see the notes after the results.", "structure": {"origin_choice": 2, "cell": {"a": 2.712, "c": 10.23}, "sites": [["Ni", "2c", 0.25, 0.25, 0.0725], ["Pt", "2c", 0.25, 0.25, 0.7548], ["Cu", "2c", 0.25, 0.25, 0.4223]], "relaxed_in": "r²SCAN", "starting_structure": "a calculated one from the Alexandria database"}, "values": {"filled_shells": {"Ni 3d": {"electrons_per_atom": 8.8, "centre_eV": -2.07, "lower_mark_eV": -4.1, "upper_mark_eV": -0.6}, "Pt 5d": {"electrons_per_atom": 9.1, "centre_eV": -3.44, "lower_mark_eV": -5.9, "upper_mark_eV": -0.8}, "Cu 3d": {"electrons_per_atom": 9.8, "centre_eV": -2.65, "lower_mark_eV": -4.3, "upper_mark_eV": -1.3}}, "states_at_the_fermi_level_per_eV_per_atom": 0.55, "mean_states_per_eV_per_atom_in_ranges_from_the_fermi_level": {"−1.5 to 0 eV": 1.56, "−0.3 to 0 eV": 0.73, "0 to 0.3 eV": 0.53, "0 to 1.5 eV": 0.45}, "shares_at_the_fermi_level_percent": {"Ni 3d": 49, "Pt 5d": 25, "Cu 3d": 7, "the rest": 19}, "states_at_the_fermi_level_per_eV_per_atom_of_its_element": {"Ni 3d": 0.81, "Pt 5d": 0.41, "Cu 3d": 0.12}}, "ground_state": {"method": "r²SCAN", "program": "our DFT code", "energy_above_hull_meV_per_atom": 44, "magnetic_order": "ferromagnetic", "kind_of_order_is_decided_in_this_method": false}, "notes_on_the_results": {"notes": ["Within 1.5 eV of the Fermi level the density of states, per eV and atom and averaged over about 0.1 eV, is highest (2.21) at −1.10 eV. Within 1.5 eV of the Fermi level it is lowest (0.23) at the upper end of that range.", "The remaining notes are on the crystal's structure and ground state.", "The magnetic order is undecided, since the lowest states are too close to rank with confidence."]}, "run_times": {"this_property": ["Our DFT code, r²SCAN single point with density of states (6 atoms, 676 k-points, 4,032-point k-mesh for the density of states, spin-polarised): 25 s on 16 vCPUs (AMD EPYC)."]}}